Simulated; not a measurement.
{"series": "Au in place of Al at the dislocations of AlAs", "what_changes": "the dislocation", "about": "These values are gathered from the members' own records, and the series may have further members that aren't given here. A pair of members is compared in the methods that have both. The methods disagree on it if two put it in opposite orders, each by more than any stated margin, and it's otherwise too close to tell if one is within that margin. Signs are counted likewise. A percentage is null where the mean size is within the margin. Agreement between methods doesn't show that they're right.", "quantities": [{"quantity": "the binding energy at the best place found, with the Fermi level at mid-gap unless a note says otherwise, in eV (positive for attraction)", "methods_and_checks": ["Plane-wave PAW DFT, on periodic arrays of dislocations 1 to 4 nm apart. r²SCAN relaxed the structures, and the other methods are single points. This kind of calculation missed its small check against measurements. In Si, r²SCAN binds neutral O 44% and neutral B 90% more strongly than measured, and neutral Au 53% more weakly, though measurements average over sites. A weaker check of sites, mostly against images of nitride alloys, passed with 9 of 10: in eight cases in GaN, AlN and diamond (four from one experiment) r²SCAN puts the solute on the observed side of the core, as its size alone would, and in GaN it picks the dislocation that gathers more Al, but not the one that gathers more Mg. Binding energies in other hosts, and the charge levels, are unchecked."], "members": [{"member": "90° Shockley partial (Al core; double period)", "note": "Its charge is +2 at the core and −1 in the perfect crystal. Its record lists doubts.", "r²SCAN": 2.04, "HSE06": 2.23, "dielectric-dependent r²SCAN hybrid": 2.18}, {"member": "90° Shockley partial (As core; double period)", "note": "Its charge is −1 at the core and −1 in the perfect crystal. Its record lists doubts."}, {"member": "30° Shockley partial (Al core)", "note": "Its charge is 0 at the core and −1 in the perfect crystal.", "r²SCAN": 1.87, "HSE06": 1.94, "dielectric-dependent r²SCAN hybrid": 1.96}, {"member": "30° Shockley partial (As core)", "note": "Its charge is −1 at the core and −1 in the perfect crystal. Its record lists doubts.", "r²SCAN": 1.15, "HSE06": 1.16, "dielectric-dependent r²SCAN hybrid": 1.18}, {"member": "perfect 60° dislocation (Al core)", "note": "Its charge is −2 at the core and −1 in the perfect crystal. Its record lists doubts.", "r²SCAN": 2.8, "HSE06": 2.64, "dielectric-dependent r²SCAN hybrid": 2.78}, {"member": "perfect 60° dislocation (As core)", "note": "Its charge is 0 at the core and −1 in the perfect crystal.", "r²SCAN": 1.18, "HSE06": 1.35, "dielectric-dependent r²SCAN hybrid": 1.27}]}]}